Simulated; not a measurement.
{"formula": "Ca2Mg3Au2Ga", "space_group": "Cm", "property": "plasma frequency and Fermi velocity", "method": {"name": "r²SCAN", "program": "The DFT code and BoltzTraP2 26.3.1", "known_error": "In our tests on 28 metals, its plasma frequencies missed the measured ones by 13% in the median and were mostly too high, most of all in the magnets Fe and FeSn, at 1.7 and 2.6 times the measured."}, "notes": ["BoltzTraP2 interpolated the bands from 2360 irreducible k-points. The sums over the Fermi surface are at 300 K, without spin–orbit coupling. The plasma frequency is Drude's, unscreened. All electrons are taken to have one mean free path λ, which isn't calculated. Correlations that make electrons heavier are left out."], "values": {"plasma_frequency_eV": 4.22, "rms_fermi_velocity_1e5_m_per_s": 5.74, "resistivity_times_mean_free_path_1e-16_ohm_m2": 17.0, "lowest_plasma_frequency_eV": 3.31, "highest_plasma_frequency_eV": 5.08, "resistivity_times_mean_free_path_along_best_axis_1e-16_ohm_m2": 11.9, "resistivity_times_mean_free_path_along_worst_axis_1e-16_ohm_m2": 26.1}, "structure": {"cell": {"a": 10.517, "b": 4.326, "c": 7.986, "beta": 91.17}, "sites": [["Ca", "2a", 0, 0, 0], ["Ca", "2a", 0.1205, 0, 0.5256], ["Mg", "2a", 0.4062, 0, 0.3152], ["Mg", "2a", 0.4073, 0, 0.707], ["Mg", "2a", 0.713, 0, 0.2001], ["Au", "2a", 0.2843, 0, 0.0036], ["Au", "2a", 0.8317, 0, 0.5169], ["Ga", "2a", 0.7045, 0, 0.816]], "relaxed_in": "r²SCAN", "starting_structure": "a calculated one from the Open Quantum Materials Database"}, "ground_state": {"method": "r²SCAN", "program": "dft", "energy_above_hull_meV_per_atom": 52, "magnetic_order": "none"}, "notes_on_the_results": {"notes": ["The plasma frequency is 5.08 eV along b, 4.10 at 13° from c and 3.31 at 13° from the normal to the bc plane, with a root mean square of 4.22. On their own k-mesh, these sums have 0.47 states per eV and atom at the Fermi level.", "The resistivity times λ is 11.9 × 10⁻¹⁶ Ω m² along b, 18.4 at 14° from c and 26.1 at 14° from the normal to the bc plane, with a harmonic mean of 17.0."]}, "run_times": {"this_property": ["r²SCAN single point with band energies, 8 runs (8 atoms, 240 k-points): from 13 s (bands at 357 k-points) to 36 s (bands at 1,180 k-points) on 16 vCPUs (AMD EPYC), summing to 3.2 min.", "BoltzTraP2, band interpolation and Boltzmann transport, 4 runs (8 atoms): from 4 s (5 bands, 124 irreducible k-points) to 24 s (6 bands, 2,360 irreducible k-points) on 4 vCPUs (AMD EPYC), summing to 41 s.", "Together these used 53 vCPU-minutes."]}}